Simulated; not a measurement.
{"formula": "Sc6Ga3Al", "space_group": "P2_1/m", "property": "Bader charges", "method": {"name": "r²SCAN, with Bader's analysis of the density", "program": "our DFT code", "known_error": "In our tests on over 100 crystals, our DFT code's and VASP's mean charges of an element differed by 0.01 e in the median, and by about 0.3 e at most, in perchlorates, where our DFT code's match a calculation with all the electrons."}, "notes": ["Sites are numbered by element in the order of the structure's list, and are given only where an element's atoms differ by 0.05 e or more.", "A Bader charge is not an oxidation state: in a salt it's usually smaller, and in an alloy it also counts how the atoms share the space.", "Our own script averages the atoms' charges, and gives any maximum of the density on a bond between two like atoms of a non-metal or metalloid to those atoms.", "Electrons between the atoms, as in an electride, count as an atom's unless the density has a maximum there."], "caution": "The crystal's structure or ground state is in some doubt; see the notes after the results.", "values": {"mean_charges_e": {"Sc": 1.24, "Ga": -1.82, "Al": -1.99}, "charges_of_unlike_sites_e": {"Sc1": 1.35, "Sc2": 1.3, "Sc3": 1.09, "Sc4": 1.17, "Sc5": 1.26, "Sc6": 1.3, "Ga1": -1.68, "Ga2": -2.19, "Ga3": -1.6}, "mean_basin_volumes_Å3": {"Sc": 13.5, "Ga": 29.0, "Al": 31.7}}, "structure": {"cell": {"a": 8.498, "b": 4.731, "c": 10.336, "beta": 106.29}, "sites": [["Sc", "2e", 0.0416, 0.25, 0.4094], ["Sc", "2e", 0.2492, 0.25, 0.9942], ["Sc", "2e", 0.3698, 0.25, 0.3213], ["Sc", "2e", 0.394, 0.25, 0.614], ["Sc", "2e", 0.6664, 0.25, 0.1966], ["Sc", "2e", 0.8499, 0.25, 0.8224], ["Ga", "2e", 0.1221, 0.25, 0.7097], ["Ga", "2e", 0.7187, 0.25, 0.5317], ["Ga", "2e", 0.9713, 0.25, 0.1146], ["Al", "2e", 0.549, 0.25, 0.8941]], "relaxed_in": "r²SCAN", "starting_structure": "a calculated one from the Alexandria database"}, "ground_state": {"method": "r²SCAN", "program": "our DFT code", "energy_above_hull_meV_per_atom": 87, "magnetic_order": "antiferromagnetic", "kind_of_order_is_decided_in_this_method": false}, "notes_on_the_results": {"notes": ["The remaining notes are on the crystal's structure and ground state.", "The magnetic order is undecided, since the lowest states are too close to rank with confidence. DFT often gives a metal weak moments that the real one lacks, so this one's may not be real."]}, "run_times": {"this_property": ["Our DFT code, r²SCAN single point with Bader charges (40 atoms, 120 k-points, spin-polarised): 6.0 min on 16 vCPUs (Intel Xeon)."]}}